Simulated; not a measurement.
{"formula": "Ti3TaIn2", "space_group": "P4/mmm", "property": "orbital make-up of the electronic states", "method": {"name": "r²SCAN, with Löwdin's projections of the states", "program": "our DFT code", "known_error": "In our tests on 61 crystals, our DFT code and VASP agreed within 0.05 eV on a centre and 1 point on a share nine times in ten, but another choice of orbitals often changes a share by 10 to 60% of itself, and typically moves a centre by 0.1 eV, or by 0.3 for an early metal's d and 0.7 for a metal's p."}, "notes": ["Our DFT code projects the states on free atoms' orbitals, made orthogonal by Löwdin's method, and our own script averages over energy, so counts and shares are approximate.", "A shell's centre is the mean energy of the middle 80% of its filled states, over all its element's atoms, and its marks are the means around their 10% and 90% points. Its count includes its share of the bonds, so a formally empty shell has one too.", "Energies are from the Fermi level, and states are counted down to −17 eV. A shell may have gaps between its marks, so its centre is a mean and needn't be a level. Weight in a distant band can pull a mark far out, and the centre too.", "Densities of states are of both spins, and are converged to about 5%, except beside narrow peaks and in dips. Those at the Fermi level are averaged over about 0.1 eV, so beside a steep edge they take in its tail.", "The rest of the states lies in shells that aren't named, such as most elements' outer s, or in no orbital, as between the atoms. Most metals' empty p shells aren't projected on, so their neighbours' counts and shares take in part of that weight.", "These states are calculated without spin–orbit coupling, which would split In 5p and Ta 5d."], "caution": "The crystal's structure or ground state is in some doubt; see the notes after the results.", "structure": {"cell": {"a": 3.312, "c": 10.168}, "sites": [["Ti", "1a", 0, 0, 0], ["Ti", "2g", 0, 0, 0.3512], ["Ta", "1d", 0.5, 0.5, 0.5], ["In", "2h", 0.5, 0.5, 0.1777]], "relaxed_in": "r²SCAN", "starting_structure": "a calculated one from the Alexandria database"}, "values": {"filled_shells": {"Ti 3d": {"electrons_per_atom": 2.9, "centre_eV": -1.3, "lower_mark_eV": -3.6, "upper_mark_eV": -0.3}, "Ta 5d": {"electrons_per_atom": 4.2, "centre_eV": -1.49, "lower_mark_eV": -3.1, "upper_mark_eV": -0.4}, "In 5s": {"electrons_per_atom": 1.1, "centre_eV": -6.19, "lower_mark_eV": -8.3, "upper_mark_eV": -3.1}, "In 5p": {"electrons_per_atom": 2.5, "centre_eV": -2.86, "lower_mark_eV": -6.5, "upper_mark_eV": -0.8}}, "states_at_the_fermi_level_per_eV_per_atom": 0.41, "mean_states_per_eV_per_atom_in_ranges_from_the_fermi_level": {"−1.5 to 0 eV": 1.06, "−0.3 to 0 eV": 0.69, "0 to 0.3 eV": 0.61, "0 to 1.5 eV": 1.08}, "shares_at_the_fermi_level_percent": {"Ti 3d": 68, "Ta 5d": 19, "In 5p": 9, "In 5s": 1, "the rest": 4}, "states_at_the_fermi_level_per_eV_per_atom_of_its_element": {"Ti 3d": 0.56, "Ta 5d": 0.46, "In 5s": 0.006, "In 5p": 0.11}}, "ground_state": {"method": "r²SCAN", "program": "our DFT code", "energy_above_hull_meV_per_atom": 14, "magnetic_order": "antiferromagnetic"}, "notes_on_the_results": {"notes": ["Within 1.5 eV of the Fermi level the density of states, per eV and atom and averaged over about 0.1 eV, is highest (2.08) at +1.45 eV. Within 1.5 eV of the Fermi level it is lowest (0.41) at the Fermi level.", "The remaining notes are on the crystal's structure and ground state.", "Only some starts reach its moments, and DFT often gives such a metal moments that the real one lacks, so this one's may not be real."]}, "run_times": {"this_property": ["Our DFT code, r²SCAN single point with density of states (12 atoms, 8×8×8 k-mesh, 15×15×15 k-mesh for the density of states, spin-polarised): 1.8 min on 16 vCPUs (AMD EPYC)."]}}